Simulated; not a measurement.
{"formula": "BOF", "space_group": "Cm", "property": "infrared spectrum", "method": {"name": "r²SCAN+rVV10, from the harmonic vibrations at Γ and the Born charges, with the response to a field in r²SCAN", "program": "dft", "known_error": "In our tests of r²SCAN on 200 measured infrared and Raman lines of 41 crystals, half of the frequencies were within 1.6% and nine in ten within 7%, soft ones worst, but no intensity was compared with a measurement."}, "notes": ["By symmetry, the optical modes are 4A′ + 2A″, seen in both Raman and infrared spectra.", "Only a few kinds of bond are examined in naming a mode's motion, so it may also stretch others.", "The lines are at their harmonic, transverse frequencies. Stability away from Γ wasn't calculated. Intensities are areas, averaged over directions and for a mole of the formula as it's written. A relative one has the largest as 100. Brackets give the direction of the field that is absorbed. Only the main shares of the kinetic energy are given.", "The remaining notes are on the crystal's structure and ground state.", "The gap in r²SCAN+rVV10 is typically 20 to 30% too narrow, by our tests."], "caution": "Some of these results are doubtful; see the notes after them.", "structure": {"cell": {"a": 7.909, "b": 2.399, "c": 3.489, "beta": 95.72}, "sites": [["B", "2a", 0, 0, 0], ["O", "2a", 0.435, 0, 0.8631], ["F", "2a", 0.1293, 0, 0.2742]], "relaxed_in": "r²SCAN+rVV10", "starting_structure": "a calculated one from the Alexandria database"}, "values": {"infrared_active_lines": 6, "strongest_line_cm-1": 1234, "its_intensity_km_per_mol": 1437, "total_intensity_km_per_mol": 2138, "highest_polar_longitudinal_frequency_cm-1": 1562, "lines": [{"frequency_cm-1": 185, "symmetry": "A′ (⊥ b)", "relative_intensity": 0, "raman_active": true, "kinetic_energy": "F 54%, O 42%"}, {"frequency_cm-1": 391, "symmetry": "A″ (∥ b)", "relative_intensity": 3, "raman_active": true, "kinetic_energy": "F 59%, O 25%, B 16%"}, {"frequency_cm-1": 686, "symmetry": "A′ (⊥ b)", "relative_intensity": 10, "raman_active": true, "kinetic_energy": "B 73%, O 23%"}, {"frequency_cm-1": 814, "symmetry": "A′ (⊥ b)", "relative_intensity": 0, "raman_active": true, "kinetic_energy": "O 58%, F 41%"}, {"frequency_cm-1": 1234, "symmetry": "A″ (∥ b)", "relative_intensity": 100, "raman_active": true, "kinetic_energy": "B 60%, O 40%", "motion": "stretches B–O"}, {"frequency_cm-1": 1354, "symmetry": "A′ (⊥ b)", "relative_intensity": 36, "raman_active": true, "kinetic_energy": "B 76%, F 18%", "motion": "stretches B–F"}]}, "ground_state": {"method": "r²SCAN+rVV10", "program": "dft", "energy_above_hull_meV_per_atom": 81, "magnetic_order": "none"}, "notes_on_the_results": {"notes": ["The Born charges, as means over directions and each element's atoms, are 2.18 for B, −1.42 for O and −0.76 for F. A line's dipole needn't follow from the mean Born charges, since their principal values run from 1.06 to 3.36 for B, from −2.67 to −0.63 for O and from −1.16 to −0.43 for F.", "In this method a strain lowers the structure's energy, so it is mechanically unstable, and these values are for it undistorted.", "The remaining notes are on the crystal's structure and ground state.", "The crystal lies 81 meV per atom above another structure of this formula, one from our own calculations in space group Pbca, whose strongest bonds, judged by their lengths, form layers."]}, "run_times": {"this_property": ["r²SCAN+rVV10 finite-difference Γ-point phonons with their ground state (3 atoms, 288 k-points): 17 s on 16 vCPUs (Intel Xeon).", "r²SCAN DFPT permittivity and Born charges with their ground state (3 atoms, 288 k-points, further k-points of its own for the field's response): 9 s on 4 vCPUs (Intel Xeon).", "Together these used 5.1 vCPU-minutes."]}}